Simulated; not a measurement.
{"formula": "Ca2Au3", "space_group": "Cmcm", "property": "optical response and colour of a metal", "method": {"name": "r²SCAN", "program": "dft", "known_error": "In our tests on 21 metals, its reflectance near 633 nm missed the measured one by 4 percentage points in the median, but by 19 to 28 in copper, TiN and AuAl₂, and in an earlier test by 38 in VN."}, "notes": ["The spectrum is that of independent particles, without local fields or spin–orbit coupling. The free electrons' damping isn't calculated, but taken as 0.1 eV. The transitions between bands are smeared by 0.1 eV, and their lifetimes, which would smooth peaks and dips, are left out.", "A reflectance is a flat surface's at normal incidence, and the colour is that of its mirror reflection in daylight. They and ε are means over polarisations. The film is free-standing and has that mean ε, and the sunlight is AM1.5G. The sphere is far smaller than the wavelength, and a value for a range is a mean over photon energy.", "r²SCAN puts the filled d bands of Au too high, so any transitions from them begin too low, in a true metal by some tenths of an eV.", "The lowest plasmon is taken as the first energy at which ε₁ rises through zero with an ε₂ under 2, or under 5 if that zero is sharp. The strongest peak of energy loss can lie far higher. Over 8 eV ε₁ often grazes zero, so the plasmon can be many eV wide, and another zero could have counted. Its energy hasn't been tested against measurement."], "values": {"unscreened_plasma_energy_of_free_electrons_eV": 4.49, "least_unscreened_plasma_energy_over_polarisations_eV": 4.1, "polarisation_of_plasmon_and_onset": "along c", "lowest_plasmon_eV": 8.42, "interband_onset_eV": null, "reflectance_percent": {"450 nm": 40, "550 nm": 51, "633 nm": 51, "650 nm": 52}, "permittivity_at_633_nm": {"ε1": -6.9, "ε2": 11}, "interband_ε2": {"0.5 eV": 44, "0.75 eV": 25, "1 eV": 15, "1.25 eV": 14, "1.5 eV": 18, "2 eV": 9.8, "3 eV": 7.9, "5 eV": 4.8}, "plasmonic_quality_−ε1/ε2_at_633_nm": 0.65, "colour_CIELAB": {"L*": 76, "a*": -5, "b*": 9, "C*": 10}, "sunlight_absorbed_by_an_opaque_piece_percent": 42, "daylight_through_a_10_nm_film_percent": 46, "width_of_hyperbolic_range_eV": 0.13, "absorption_of_a_small_sphere_in_water_um2_per_um3": {"400 to 700 nm": 26, "700 to 1350 nm": 11}, "mean_interband_ε2_from_800_to_2500_nm": 20}, "structure": {"cell": {"a": 3.79, "b": 28.437, "c": 4.454}, "sites": [["Ca", "4c", 0, 0.0711, 0.25], ["Ca", "4c", 0, 0.7932, 0.25], ["Au", "4c", 0, 0.3781, 0.25], ["Au", "4c", 0, 0.473, 0.25], ["Au", "4c", 0, 0.6831, 0.25]], "relaxed_in": "r²SCAN", "starting_structure": "a calculated one from the Alexandria database"}, "ground_state": {"method": "r²SCAN", "program": "dft", "energy_above_hull_meV_per_atom": 29, "magnetic_order": "none"}, "notes_on_the_results": {"notes": ["The free electrons' plasma energy is 4.49 eV (4.1 along a, 4.5 along b and 4.8 along c). The plasmon is given for light polarised along c, where the crystal conducts best. That polarisation's ε₁ first rises through zero at 1.36 eV, but with an ε₂ of 12 that is too damped to count as a plasmon. The lowest zero that is sharp, or has little loss, is the plasmon at 8.42 eV.", "Up to 8 eV, the mean ε₂ of the transitions between bands has a local peak of 8.0 at 3.1 eV. For light polarised along c, the ε₂ of the transitions between bands is already over 1 at 0.3 eV, the lowest energy that is looked at, so no onset is given. A clear window, in which it stays under 1 just above the plasmon, is looked for only where the plasmon lies under 5 eV.", "At 633 nm, by axis, ε is 0.99 + 3.3i along a, −17 + 14i along b and −5.0 + 15i along c. Depending on the polarisation, it reflects 20% along a, 76% along b and 57% along c, a contrast of 56 points.", "Between 0.5 and 5 eV, a small sphere of it in water absorbs with its most prominent peak at 1.67 eV, where its cross-section for each volume is 21 μm² per μm³ and ε is −2.7 + 3.6i for the polarisation that absorbs most. By 5 eV that cross-section has risen further, to 77. The sphere's plasmon needs ε₁ near −3.5 and a small ε₂.", "From 2.17 eV to 2.30 eV the crystal is hyperbolic: ε₁ is negative for one polarisation and positive for another, and in both larger in size than ε₂. The loss matters least at 2.24 eV, where ε is 4.5 + 4.3i along a, −12 + 7.1i along b and −4.4 + 11i along c. Its lower end is set by the positive ε₁, and just beyond it ε is 3.6 + 3.7i along a. Its upper end is set by the positive ε₁, and just beyond it ε is 5.1 + 5.1i along a.", "The remaining notes are on the crystal's structure and ground state.", "Another structure of this formula, one from Alexandria in space group Immm, lies 17 meV per atom below the crystal."]}, "run_times": {"this_property": ["r²SCAN single point with independent-particle optics (10 atoms, 384 k-points, 192-point k-mesh for the optics, 167 bands, k·p interpolation between the k-points): 2.8 min on 4 vCPUs (Intel Xeon)."]}}